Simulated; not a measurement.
{"title": "CH₃* → CH₃(g), at a surface C atom on otherwise H-covered diamond(110)", "sort": "desorption of a radical", "process": "epitaxy on diamond from the vapour, or its doping, pretreatment or contamination", "equation": "CH₃* → CH₃(g)", "surface": "H-covered diamond(110): unreconstructed. Each dangling bond bears H, except at the reacting site. The site is two bonded surface atoms (C and C), of which the first bears CH₃ and the second H. The step takes place at the first of those two atoms. In the equation, * marks a group on the surface.", "series": [{"series": "desorption of a radical, as the face changes (reaction: CH₃* → CH₃(g); crystal: diamond; cover of the other sites: H; other atom's group: H; at a surface C atom)", "what_changes": "the face", "here": "(110)"}, {"series": "desorption of a radical, as the reaction changes (crystal: diamond; face: (110); cover of the other sites: H; other atom's group: H; at a surface C atom)", "what_changes": "the reaction", "here": "CH₃* → CH₃(g)"}], "method": {"slab": "The slab has 4 atomic layers, and was built at the bulk's r²SCAN+rVV10 lattice constants. Its lowest layer is held, as is the underside's ending of H. The top's reconstruction and cover were chosen, and weren't tested against others. For this record DFT relaxed all but the 48 held atoms of the slab's 147 (C₉₇H₅₀), in a periodic cell of 10.06 by 10.67 Å at 90° (1.07 nm²) that is 20 Å high.", "dft": "Plane-wave PAW DFT in our DFT code, with a cutoff of 510 eV (around which the plane waves fade out), a 2×2 mesh of k-points shifted from Γ by 0.5 and 0.5 of a step, Gaussian smearing of 0.02 eV and a dipole correction. Each gas is one molecule in a box, at the same cutoff. Structures were converged on r²SCAN+rVV10's own forces, to 0.03 eV/Å unless a doubt says otherwise, by our optimiser, in which a learned potential only chooses the next point. Each energy is then a single point with a search for lower electronic states, magnetic ones included. The values in HSE06-D3(BJ), rev-vdW-DF2, RPBE and ωB97M-V are such single points on r²SCAN+rVV10's structures, and not those methods' own minima or saddles. RPBE has no dispersion term, so can put a state that dispersion binds, as it does a large adsorbed molecule, far too high.", "search": "Where a state's sites or forms were searched, that was done with the potential PET-MAD (PET-MAD-S 1.6, learned from r²SCAN without spin), with D3(BJ) added. DFT relaxed the lowest few, and its lowest is given, passing over any that were seen to have split or swapped atoms. A lower form may exist."}, "known_errors": ["Too few measurements were found to check this sort of step. Against the measured barrier to methyl's desorption from GaAs(001), whose face and coverage needn't be ours, r²SCAN+rVV10 was 0.37 eV too low (19% of its size). On the same structures the error was 0.26 eV (13%) in HSE06-D3(BJ), 0.36 eV (18%) in rev-vdW-DF2, 0.74 eV (38%) in RPBE.", "On our structures, mostly of non-metals, VASP's single points repeated 133 of r²SCAN+rVV10's barriers to 0.008 eV on average (1% of their mean size), and 159 reaction energies to 0.012 eV (1%). A finer k-mesh moved such values by under 0.01 eV on average (under 1%), and by 0.17 eV at most.", "Energies are electronic ones, extrapolated to no smearing, with no zero-point, thermal or entropy terms and no spin–orbit coupling. They hold for this slab and coverage, and the slab's size wasn't varied for this case."], "values": [{"quantity": "desorption energy", "definition": "The energy that it takes to break the C–C bond and carry the radical to the gas, with the surface relaxed before and after. No path between the two was calculated.", "eV": {"r²SCAN+rVV10": 2.69, "HSE06-D3(BJ)": 2.97, "rev-vdW-DF2": 2.96, "RPBE": 2.18, "ωB97M-V": 3.2}, "agreement": "The slab's 4 methods with dispersion agree on the sign, and span 0.51 eV, or 19% of r²SCAN+rVV10's value. RPBE, without dispersion, has the same sign as r²SCAN+rVV10."}], "states": {"about": "All of these are r²SCAN+rVV10's, unless a key names another method. An atom's number is its place in the cell, and a bonded neighbour is any atom within about 1.3 times the sum of the covalent radii, which at a saddle can be a mere contact. Atoms' moments are Hirshfeld's. A slab's gap and edges are those of the whole thin slab at its k-points, surface states and underside included, so they aren't the material's own. Those points omit Γ, so they can overstate even the slab's gap, and serve only to compare states. Where a molecule has no bound empty level, its LUMO is a state of its box. The dipole is the whole cell's, and is positive where its positive end is on top.", "each": [{"state": "the surface before", "formula": "C₉₇H₅₀", "forms_relaxed_by_dft": 2, "bonded_neighbours_Å": {"C11": "C6 1.53, C7 1.53, C144 1.58, C35 1.59", "C144": "H145 1.08, H146 1.09, H147 1.09, C11 1.58"}, "bader_charges_e": {"C11": 0.02, "C144": 0.02}, "gap_eV": {"r²SCAN+rVV10": 3.37, "HSE06-D3(BJ)": 3.85}, "band_edges_from_the_vacuum_eV": {"r²SCAN+rVV10": {"highest_filled": -4.02, "lowest_empty": -0.65}, "HSE06-D3(BJ)": {"highest_filled": -4.51, "lowest_empty": -0.66}}, "dipole_e_Å": -0.02, "positions_Å": "C6 3.76 2.66 10.61; C7 6.30 2.66 10.61; C11 5.03 3.51 10.73; C35 5.03 4.46 9.44; C144 5.03 4.00 12.23; H145 5.03 5.06 12.45; H146 4.16 3.59 12.74; H147 5.90 3.59 12.74"}, {"state": "the surface after", "formula": "C₉₆H₄₇", "forms_relaxed_by_dft": 2, "bonded_neighbours_Å": {"C11": "C6 1.49, C7 1.49, C35 1.49"}, "bader_charges_e": {"C11": -0.08}, "moments_muB": {"cell": 1.0, "C11": 0.58}, "gap_eV": {"r²SCAN+rVV10": 2.33, "HSE06-D3(BJ)": 3.05}, "band_edges_from_the_vacuum_eV": {"r²SCAN+rVV10": {"highest_filled": -3.56, "lowest_empty": -1.23}, "HSE06-D3(BJ)": {"highest_filled": -4.0, "lowest_empty": -0.95}}, "dipole_e_Å": -0.08, "positions_Å": "C6 3.78 2.71 10.63; C7 6.28 2.71 10.63; C11 5.03 3.51 10.53; C35 5.03 4.46 9.38"}, {"state": "CH₃ in the gas", "formula": "CH₃", "bonded_neighbours_Å": {"C1": "H4 1.08, H3 1.08, H2 1.08"}, "bader_charges_e": {"C1": -0.1}, "moments_muB": {"molecule": 1.0, "C1": 0.82}, "homo_lumo_gap_eV": {"r²SCAN+rVV10": 3.84, "HSE06-D3(BJ)": 4.4}}]}, "run_times": ["relaxations with the learned potential PET-MAD and D3(BJ), 2 runs (143 to 147 atoms): 50 to 55 s each on 8 vCPUs (Intel Xeon).", "r²SCAN+rVV10 relaxation in our DFT code, with the learned potential PET-MAD choosing the steps, 4 runs (143 to 147 atoms): 73 to 287 s each on 16 vCPUs (AMD EPYC, Intel Xeon).", "r²SCAN+rVV10 single point in our DFT code, with a search for lower electronic states, 4 runs (143 to 147 atoms): 50 to 219 s each on 16 vCPUs (AMD EPYC, Intel Xeon).", "rev-vdW-DF2 single point in our DFT code, with a search for lower electronic states, 2 runs (143 to 147 atoms): 71 to 109 s each on 16 vCPUs (AMD EPYC 9755).", "RPBE single point in our DFT code, with a search for lower electronic states, 2 runs (143 to 147 atoms): 74 to 77 s each on 16 vCPUs (AMD EPYC 9755, Intel Xeon).", "HSE06-D3(BJ) single point in our DFT code, with a search for lower electronic states, 2 runs (143 to 147 atoms): 16 to 19 s each on one H100.", "ωB97M-V single point in our DFT code, with a search for lower electronic states, 2 runs (143 to 147 atoms): 28 to 32 s each on one H100.", "r²SCAN+rVV10 relaxation of a molecule in our DFT code, with the learned potential PET-MAD choosing the steps (4 atoms): 38 s on 8 vCPUs (AMD EPYC).", "r²SCAN+rVV10 single point of a molecule in our DFT code, with a search for lower electronic states (4 atoms): 19 s on 8 vCPUs (AMD EPYC).", "rev-vdW-DF2 single point of a molecule in our DFT code, with a search for lower electronic states (4 atoms): 12 s on 8 vCPUs (AMD EPYC).", "RPBE single point of a molecule in our DFT code, with a search for lower electronic states (4 atoms): 8 s on 8 vCPUs (AMD EPYC).", "HSE06-D3(BJ) single point of a molecule in our DFT code, with a search for lower electronic states (4 atoms): 12 s on 8 vCPUs (AMD EPYC).", "ωB97M-V single point of a molecule in our DFT code, with a search for lower electronic states (4 atoms): 27 s on 8 vCPUs (AMD EPYC)."]}